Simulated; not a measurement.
{"property": "adsorption energy", "adsorbate": "SiMe3(NHSiMe3)", "adsorbate_name": "hexamethyldisilazane", "adsorbate_formula": "C6H19NSi2", "surface": "bare TiN(100)", "series": ["Adsorption of trimethylsilyl compounds, Me3SiX, on bare TiN(100), changing the group X", "Adsorption of SiMe3(NHSiMe3) on the bare (100) faces of cubic nitrides and carbides, changing the compound", "Adsorption of SiMe3(NHSiMe3) on the metals, nitrides and oxides that meet in selective deposition, changing the surface"], "definition": "The energy of the slab with one adsorbate, less those of the relaxed clean slab and the free adsorbate, so that a negative one means binding. It has no zero-point, thermal or spin–orbit term.", "method": "Plane-wave PAW DFT, with a dipole correction and Gaussian smearing of 0.2 eV, extrapolated to none. r²SCAN+rVV10 relaxed the slabs at a cutoff of 570 eV with a shifted 2×2 mesh, and their energies are single points with a Γ-centred 3×3 mesh. rev-vdW-DF2 and vdW-DF2 each relaxed the lowest structure and its references again, with no search of its own (so a looser form may be lower in it) and with the slab scaled to its own lattice, at 510 eV (570 for vdW-DF2). The free adsorbate is in a box, at Γ with 0.01 eV of smearing, relaxed from a conformer that the learned potential OrbMol chose. The DFT code's cutoffs are the middle of a smooth edge, and its single points have its search for lower electronic states. The slab's runs have no spin.", "slab": "The slab was cut from the bulk crystal, with 4 atomic layers. The lowest 2 are held at the bulk's places. Its cell has 52 Ti and 52 N, and one adsorbate on one side, which is 0.86 per nm².", "search": "The learned potential PET-MAD with D3 and another learned potential proposed poses from 240 starts and 48 further moves. DFT took a few steps in 10 trials, and went on to relax 4. The search was for the whole molecule, and didn't look for its reactions, whose products may lie much lower. Starts were put in contact, so a barrier may lie between the gas and a structure here.", "known_errors": "Against 5 measured energies of small molecules on RuO₂, IrO₂ and TiN, r²SCAN+rVV10 failed our check. It missed them by 0.47 eV on average (41% of their mean), mostly binding too strongly. The other methods' errors in the energies were 31% in rev-vdW-DF2, 17% in vdW-DF2 and 36% in RPBE. None of those adsorbates had Si. Against the RPA on its own structures, on Cu, Ru, Mo and TiN, r²SCAN+rVV10 bound molecules more strongly by 0.42 eV on average (44%, in 38 cases), and atoms and radicals by 0.45 eV (12%, in 17). rev-vdW-DF2 did so by 21% and 13%. In 70 random cases, two searches that were at least as thorough as this one differed by over 0.05 eV in five (by up to 1.2 eV, or about 50%), and in a sixth only one of them found a minimum with the molecule whole. So a lower structure is missed in a few per cent or more. In 25 cases, 1.3 to 2 times the area moved the energy by 0.02 eV on average (1%), and 0.19 at most. On ten metallic faces two more held layers moved CO's and O's energies by 0.06 eV on average (2%), and by 0.13 at most. ", "adsorption_energy_eV": {"r²SCAN+rVV10": -1.0, "rev-vdW-DF2": -0.78, "vdW-DF2": -0.65}, "agreement": "The 3 functionals agree on the sign. They span 0.35 eV, or 35% of r²SCAN+rVV10's value.", "log10_of_the_desorption_rate_per_s": {"about": "Only an estimate, which takes the binding energy for the barrier. Its prefactor of 1e16 per second is assumed, and could be off by two or three powers of ten. Each 0.1 eV of error in the energy is about another, and r²SCAN+rVV10 mostly binds too strongly, so the true rate is probably higher, and may lie outside the range. A reaction may come first.", "150 °C": {"r²SCAN+rVV10": 4, "range_over_the_functionals": [4, 8]}, "300 °C": {"r²SCAN+rVV10": 7, "range_over_the_functionals": [7, 10]}}, "in_r²SCAN+rVV10": {"geometry": {"about": "A bond here is a distance within 0.4 Å of the sum of two covalent radii, or 0.3 Å with H, and a partial one within about 0.7 Å.", "binding": "Its H is near enough to the surface's Ti for a long or partial bond.", "bonds_to_the_surface": {"adsorbate H (which had bonds to 1 C) to surface Ti (which had 5 N among its neighbours)": {"ang": [2.36], "bond_index_ICOBI": [0.03]}}, "height_of_its_lowest_C_over_the_outermost_N_and_Ti_ang": 2.78, "its_most_changed_bonds_free_and_adsorbed_ang": {"Si–N": [[1.732, 1.753], [1.732, 1.751]]}, "largest_move_in_the_slab_but_for_H_ang": {"Ti": 0.05}, "shortest_distance_to_its_periodic_images_ang": 3.46}, "parts_of_the_energy_eV": {"straining_the_slab": 0.04, "straining_the_adsorbate": 0.27, "between_its_periodic_images_without_the_slab": -0.02, "joining_the_two_in_those_shapes": -1.29}, "rVV10's_term_within_the_whole_eV": -0.73, "bader_charges_e": {"net_on_the_adsorbate's_atoms": -0.1, "at_its_closest_bonds_before_and_after": {"adsorbate H (which had bonds to 1 C)": [0.0, -0.01], "surface Ti (which had 5 N among its neighbours)": [1.84, 1.84]}}, "dipole_of_the_free_adsorbate_debye": 0.47, "work_function_clean_and_covered_eV": [2.78, 2.4], "d_band_centre_of_the_clean_site_from_the_fermi_level_eV": {"Ti": 0.83}, "structure": {"about": "In Å, from the slab's nearest atom, with z along the outward normal.", "cell_ang": [[10.77, 0.0, 0.0], [0.0, 10.77, 0.0], [0.0, 0.0, 30.0]], "adsorbate": ["Si 1.81 -0.07 3.67", "C 1.46 -0.35 5.49", "H 2.35 -0.29 6.11", "H 0.77 0.44 5.82", "H 0.96 -1.30 5.69", "C 2.65 1.58 3.50", "H 3.54 1.65 4.13", "H 1.98 2.39 3.80", "H 2.97 1.80 2.47", "C 0.13 -0.07 2.84", "H -0.69 -0.04 3.55", "H 0.01 -0.98 2.24", "H 0.01 0.83 2.21", "C 4.87 -3.44 2.91", "Si 3.31 -2.84 3.77", "C 3.75 -2.72 5.59", "C 1.90 -4.05 3.60", "N 2.86 -1.32 3.02", "H 4.66 -4.27 2.22", "H 5.61 -3.82 3.62", "H 5.36 -2.62 2.37", "H 4.47 -1.92 5.77", "H 2.89 -2.56 6.24", "H 4.22 -3.66 5.88", "H 2.06 -4.95 4.20", "H 1.78 -4.37 2.56", "H 0.95 -3.60 3.92", "H 3.62 -0.94 2.46"], "nearest_atoms_of_the_slab": ["Ti 0.00 0.00 0.00", "N 0.42 -2.08 0.12", "Ti 4.98 -3.32 0.00", "N -0.41 2.08 0.12", "N 5.39 -5.39 0.12", "N 4.57 -1.23 0.14", "N 3.74 2.90 0.12", "N 2.90 -3.73 0.12", "Ti 0.83 -4.14 -0.02", "Ti 2.49 -1.65 0.03", "N 7.05 -2.90 0.12", "N 2.08 0.42 0.12", "Ti 1.67 2.49 -0.03", "Ti 4.15 0.84 -0.03", "N -2.07 -0.41 0.12", "Ti 3.31 -5.80 -0.04", "N 1.25 -6.21 0.13", "Ti -1.66 -2.49 -0.03", "Ti 6.64 -0.82 -0.03", "Ti -2.48 1.66 -0.03", "Ti 7.47 -4.97 -0.03", "N -1.24 -4.56 0.13"]}}, "as_the_other_functionals_relaxed_it": {"rev-vdW-DF2": {"lattice_longer_by_percent": 0.1, "distance_from_its_H_to_Ti_ang": 2.38}, "vdW-DF2": {"lattice_longer_by_percent": 2.5, "distance_from_its_H_to_Ti_ang": 2.48}}, "orbital_levels_from_the_vacuum_eV": {"about": "An empty level within 1.2 eV of the vacuum is left out.", "r²SCAN+rVV10": {"free_adsorbate": {"highest_filled": -5.75}}}, "runs_below": "They are those on the slab with its adsorbate, and any that ran out of memory. The references' had like inputs, and are left out with their warnings. The first steps were stopped after six on purpose, which the DFT code can call a failure.", "run_times": ["run in the DFT code that needed more memory: 43 s on 8 vCPUs (AMD EPYC).", "relaxations with a learned potential, and not DFT (132 atoms): 43 s on one shared H100.", "search for poses with the learned potential PET-MAD-S 1.6.0 and D3 (132 atoms): 1,336 s on 16 vCPUs (Intel Xeon).", "r²SCAN+rVV10 first steps from several poses in the DFT code, 3 runs (132 atoms): 584 to 1,030 s each on 8 vCPUs (AMD EPYC).", "r²SCAN+rVV10 relaxation, 3 runs (132 atoms): 374 to 563 s each on 8 vCPUs (AMD EPYC, Intel Xeon).", "r²SCAN+rVV10 single point, 2 runs (132 atoms): 320 to 358 s each on 16 vCPUs (AMD EPYC).", "rev-vdW-DF2 relaxation (132 atoms): 750 s on 8 vCPUs (Intel Xeon).", "rev-vdW-DF2 single point (132 atoms): 94 s on 16 vCPUs (AMD EPYC).", "vdW-DF2 relaxation (132 atoms): 452 s on 8 vCPUs (AMD EPYC).", "vdW-DF2 single point (132 atoms): 113 s on 16 vCPUs (AMD EPYC)."]}